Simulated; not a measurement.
{"formula": "ScCu2Zn9", "space_group": "I4_1/amd", "property": "relaxed structure and formation energy", "method": {"name": "r²SCAN", "program": "dft", "known_error": "On alloys and other crystals with few anions or none in our tests, it missed measured formation enthalpies by 0.05 eV per atom and volumes by 1.5% on average. Its competing phases and elements may have used any of our builds. Put on one zero, their energies agreed within 0.13 meV per atom in nine of ten, but about one magnetic run in fifty ended in another state."}, "notes": ["A learned potential took the relaxation's first steps, and DFT finished it. No distortion of lower symmetry was looked for, except any that an order of spins or orbitals brings, so the crystal may be unstable against one.", "The hull is built from a list of measured and predicted phases of these elements, in the same method. Most of those were relaxed by a learned potential and then loosely by DFT, which in a few left the potential's cell as it was.", "In our tests the cohesive energies of 22 transition metals missed by 0.4 eV per atom on average, and a compound carries its elements' errors in proportion.", "The states at the Fermi level are averaged over about 0.1 eV.", "A label such as Zn1 counts that element's sites, in the structure's order.", "The formation energy is relative to hcp Sc (ferromagnetic in r²SCAN, unlike the real metal; the moments lower that metal by about 40 meV per Sc atom), fcc Cu and hcp Zn.", "Our list of phases has no other structure of this formula, so none was compared."], "values": {"formation_energy_eV_per_atom": -0.198, "energy_above_hull_meV_per_atom": 3, "cohesive_energy_eV_per_atom": 2.29, "band_gap_eV": 0.0, "states_at_fermi_level_per_eV_per_atom": 0.24, "unenhanced_sommerfeld_coefficient_mJ_per_K2_per_mol_of_atoms": 0.55, "density_g_per_cm3": 7.34, "volume_Å3_per_atom": 14.34, "magnetic_order": "none", "dimensions_of_bonding": 3, "is_polar": false, "nearest_neighbours_Å": {"Zn–Zn": 2.48, "Cu–Zn": 2.49, "Sc–Zn": 3.14}, "neighbours": {"Sc": "18 Zn (8 at 3.14, 2 at 3.27 and 8 at 3.31 Å) and 4 Cu at 3.55 Å", "Cu": "10 Zn (4 at 2.49, 4 at 2.51 and 2 at 2.69 Å) and 2 Sc at 3.55 Å", "Zn1": "4 Cu at 2.69 Å, 8 Zn at 2.74 Å and 2 Sc at 3.27 Å", "Zn2": "8 Zn at 2.48 to 2.83 Å, 2 Cu at 2.49 and 2.51 Å and 2 Sc at 3.14 and 3.31 Å"}, "shortest_distances_of_other_pairs_Å": {"Cu–Cu": 3.98}, "lowest_mixture_of_other_formulas": [{"formula": "Sc3Zn17", "space_group": "Im-3", "share_of_atoms": 0.529, "formation_energy_eV_per_atom": -0.263, "structure_is_from": "the Materials Project"}, {"formula": "Cu5Zn8", "space_group": "I-43m", "share_of_atoms": 0.433, "formation_energy_eV_per_atom": -0.126, "structure_is_from": "the Materials Project"}, {"formula": "Sc2Zn17", "space_group": "R-3m", "share_of_atoms": 0.037, "formation_energy_eV_per_atom": -0.212, "structure_is_by_analogy": true}], "energy_above_that_mixture_meV_per_atom": 3}, "structure": {"origin_choice": 2, "cell": {"a": 10.257, "c": 6.544}, "sites": [["Sc", "4a", 0, 0.75, 0.125], ["Cu", "8d", 0, 0, 0.5], ["Zn", "4b", 0, 0.25, 0.375], ["Zn", "32i", 0.1209, 0.0471, 0.1792]], "relaxed_in": "r²SCAN", "before_relaxation": {"source": "a calculated one from the Alexandria database", "space_group": "I4_1/amd", "origin_choice": 2, "cell": {"a": 10.414, "c": 6.645}, "sites": [["Sc", "4a", 0, 0.75, 0.125], ["Cu", "8d", 0, 0, 0.5], ["Zn", "4b", 0, 0.25, 0.375], ["Zn", "32i", 0.1205, 0.0474, 0.1779]]}}, "notes_on_the_results": {"notes": ["The relaxed crystal is itself among the listed phases, one from Alexandria.", "No lower state came from starting with parallel or opposed spins."]}, "run_times": {"relaxation_and_ground_state": ["The learned potential PET-MAD, first guess at the structure, which DFT may not use (24 atoms): 16 s on 4 vCPUs (AMD EPYC).", "r²SCAN single point, 2 runs (24 atoms): 15 s (32 k-points, spin-polarised) and 23 s (96 k-points, light settings) on 4 vCPUs (AMD EPYC).", "r²SCAN single point, 9 runs: from 7 s (24 atoms, 96 k-points, spin-polarised, light settings) to 2.3 min (48 atoms, 108 k-points, spin-polarised, light settings) on 16 vCPUs, summing to 6.8 min.", "r²SCAN relaxation (24 atoms, 108 k-points, 4 steps): 42 s on 16 vCPUs (Intel Xeon).", "r²SCAN single point with band energies (24 atoms, 160 k-points, bands at 81 k-points): 17 s on 16 vCPUs (AMD EPYC).", "Together these used 2.1 vCPU-hours."]}}